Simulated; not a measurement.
{"formula": "Sc4Ir5In", "space_group": "P4/mmm", "property": "Mössbauer parameters", "of": {"nucleus": "193Ir"}, "method": {"name": "r²SCAN", "program": "dft", "known_error": "These runs use's own PAW data, which differ from the ground state's."}, "notes": ["Spin–orbit coupling is left out, which can move the gradients at and beside Ir and In. In our tests it moved some heavy elements' by next to nothing, and Bi's in Bi₂Se₃ by over half."], "values": {"sites": {"Ir1": {"isomer_shift_mm_per_s": 1.04, "quadrupole_splitting_mm_per_s": -0.73, "Vzz_1e21_V_per_m2": -4.71, "asymmetry": 0, "Vzz_axis": "along c"}, "Ir2": {"isomer_shift_mm_per_s": 1.05, "quadrupole_splitting_mm_per_s": -0.5, "Vzz_1e21_V_per_m2": -3.22, "asymmetry": 0, "Vzz_axis": "along c"}, "Ir3": {"isomer_shift_mm_per_s": -0.24, "quadrupole_splitting_mm_per_s": -1.5, "Vzz_1e21_V_per_m2": -9.74, "asymmetry": 0, "Vzz_axis": "along c"}}, "mean_isomer_shift_mm_per_s": 0.53}, "structure": {"cell": {"a": 3.225, "c": 15.943}, "sites": [["Sc", "2g", 0, 0, 0.1002], ["Sc", "2g", 0, 0, 0.3005], ["Ir", "1c", 0.5, 0.5, 0], ["Ir", "2h", 0.5, 0.5, 0.1991], ["Ir", "2h", 0.5, 0.5, 0.3974], ["In", "1b", 0, 0, 0.5]], "relaxed_in": "r²SCAN", "starting_structure": "a calculated one from the Alexandria database"}, "ground_state": {"method": "r²SCAN", "program": "dft", "energy_above_hull_meV_per_atom": 24, "magnetic_order": "none"}, "notes_on_the_results": {"notes": ["The parameters are for atoms at rest. Velocities are for the γ ray of 73 keV. The splitting has the sign of eQVzz, for the ground level's tabulated quadrupole moment Q of +751 mb (Stone, IAEA, INDC(NDS)-0833, 2021). A site's number counts its element's sites in the structure's order.", "By Löwdin's projections in the DFT code, Ir1's d orbitals hold 8.12 electrons, and dxy + dx²−y² − (dxz + dyz)/2 − dz² is +0.02, with z along the axis of Vzz; Ir2's d orbitals hold 8.11 electrons, and dxy + dx²−y² − (dxz + dyz)/2 − dz² is +0.03, with z along the axis of Vzz; Ir3's d orbitals hold 8.18 electrons, and dxy + dx²−y² − (dxz + dyz)/2 − dz² is −0.05, with z along the axis of Vzz. These counts move charge from anions to cations, so they compare only between sites with like neighbours, and to about 0.03 electron. A positive imbalance makes Vzz more positive, but uneven p orbitals, which aren't counted, often outweigh it.", "The isomer shift is against Ir metal, from the density at the nucleus by a straight line that is fitted to the measured shifts of 7 sites. So few sites make the known error itself unsure, and five of them are complex ions, which we calculated in salts of our own choice.", "The remaining notes are on the crystal's structure and ground state.", "Another structure of this formula, one from our own calculations in space group R-3m, lies 24 meV per atom below the crystal."]}, "run_times": {"this_property": ["r²SCAN single point with electric field gradients (10 atoms, 2,400 k-points): 79 s on 4 vCPUs (Intel Xeon).", "r²SCAN single point with electric field gradients on a coarser k-mesh as a check (10 atoms, 1,176 k-points): 36 s on 4 vCPUs (Intel Xeon).", "r²SCAN single point (10 atoms, 512 k-points): 27 s on 4 vCPUs (AMD EPYC).", "Together these used 9.5 vCPU-minutes."]}}